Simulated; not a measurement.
{"formula": "CeNdN2", "space_group": "R-3m", "property": "orbital make-up of the electronic states", "method": {"name": "r²SCAN, with Löwdin's projections of the states", "program": "our DFT code", "known_error": "In our tests on 61 crystals, our DFT code and VASP agreed within 0.05 eV on a centre and 1 point on a share nine times in ten, but another choice of orbitals often changes a share by 10 to 60% of itself, and typically moves a centre by 0.1 eV, or by 0.3 for an early metal's d and 0.7 for a metal's p."}, "notes": ["Our DFT code projects the states on free atoms' orbitals, made orthogonal by Löwdin's method, and our own script averages over energy, so counts and shares are approximate.", "A shell's centre is the mean energy of the middle 80% of its filled states, over all its element's atoms, and its marks are the means around their 10% and 90% points. Its count includes its share of the bonds, so a formally empty shell has one too.", "What a shell has below the lowest energy that is counted, as in the 2s bands of N, O and F, is left out, so its count can be short.", "Energies are from the Fermi level, and states are counted down to −12 eV. A shell may have gaps between its marks, so its centre is a mean and needn't be a level. Weight in a distant band can pull a mark far out, and the centre too.", "Densities of states are of both spins, and are converged to about 5%, except beside narrow peaks and in dips. Those at the Fermi level are averaged over about 0.1 eV, so beside a steep edge they take in its tail.", "The rest of the states lies in shells that aren't named, such as most elements' outer s, or in no orbital, as between the atoms. Most metals' empty p shells aren't projected on, so their neighbours' counts and shares take in part of that weight.", "The d shells of Ce and Nd are wide enough to take in part of the neighbours' states, so their weight in the filled states and at the Fermi level can be too high.", "These states are calculated without spin–orbit coupling, which would split Ce 4f.", "The remaining notes are on the crystal's structure and ground state.", "Nd is calculated as trivalent, with its 4f electrons held in the core, so their moment and levels are left out. Its PAW file is pslibrary's, regenerated with an added f projector that was set by agreement with VASP.", "r²SCAN leaves the 4f electron of trivalent Ce at the Fermi level, which can make an insulator a metal. A partly filled 4f shell has several states in r²SCAN, and a calculation can end in one that is up to 0.1 eV per atom above the lowest.", "r²SCAN can give a metal moments that are too large, or that the real one lacks, and can choose the wrong order."], "caution": "The crystal's structure or ground state is in some doubt; see the notes after the results.", "values": {"filled_shells": {"Ce 5d": {"electrons_per_atom": 1.6, "centre_eV": -2.9, "lower_mark_eV": -4.0, "upper_mark_eV": -1.2}, "Ce 4f": {"electrons_per_atom": 1.0, "centre_eV": -1.12, "lower_mark_eV": -3.0, "upper_mark_eV": -0.1}, "Nd 5d": {"electrons_per_atom": 1.6, "centre_eV": -2.64, "lower_mark_eV": -3.8, "upper_mark_eV": -0.6}, "N 2p": {"electrons_per_atom": 4.0, "centre_eV": -2.75, "lower_mark_eV": -3.8, "upper_mark_eV": -1.9}}, "states_at_the_fermi_level_per_eV_per_atom": 0.52, "mean_states_per_eV_per_atom_in_ranges_from_the_fermi_level": {"−1.5 to 0 eV": 0.17, "−0.3 to 0 eV": 0.56, "0 to 0.3 eV": 0.59, "0 to 1.5 eV": 1.99}, "shares_at_the_fermi_level_percent": {"Ce 4f": 72, "Nd 5d": 16, "Ce 5d": 8, "N 2p": 3, "the rest": 1}, "states_at_the_fermi_level_per_eV_per_atom_of_its_element": {"Ce 5d": 0.16, "Ce 4f": 1.5, "Nd 5d": 0.33, "N 2p": 0.035}}, "structure": {"cell": {"a": 3.609, "c": 17.702}, "sites": [["Ce", "3a", 0, 0, 0], ["Nd", "3b", 0, 0, 0.5], ["N", "6c", 0, 0, 0.2539]], "relaxed_in": "r²SCAN", "starting_structure": "a calculated one from the Materials Project"}, "ground_state": {"method": "r²SCAN", "program": "our DFT code", "energy_above_hull_meV_per_atom": 0, "magnetic_order_without_the_4f_moments_of_Nd": "antiferromagnetic", "kind_of_order_is_decided_in_this_method": false}, "notes_on_the_results": {"notes": ["Within 1.5 eV of the Fermi level the density of states, per eV and atom and averaged over about 0.1 eV, is highest (4.31) at +1.15 eV. It stays above half of that from +0.73 to +1.33 eV. Unaveraged, it is under 0.002, as in a gap or a very light band, from about −1.43 to −1.13 eV.", "The remaining notes are on the crystal's structure and ground state.", "The magnetic order is undecided, since the lowest states are too close to rank with confidence."]}, "run_times": {"this_property": ["Our DFT code, r²SCAN single point with density of states (8 atoms, 11×11×11 k-mesh, 21×21×21 k-mesh for the density of states, spin-polarised): 2.4 min on 16 vCPUs (Intel Xeon)."]}}